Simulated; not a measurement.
{"formula": "CaCdInCl5", "space_group": "C2/c", "property": "electric field gradients and quadrupole couplings", "method": {"name": "r²SCAN+rVV10", "program": "dft", "known_error": "In our tests on 74 crystals, 83 quadrupole couplings of various elements lay typically 10% from the measured ones, and within 25% four times in five, though small ones can be far off."}, "notes": ["The gradients are for atoms at rest. Vzz is the tensor's principal value of largest size. A coupling is the size of eQVzz/h, for the isotope's tabulated quadrupole moment Q (Stone, IAEA, INDC(NDS)-0833, 2021). A site's number counts its element's sites in the structure's order.", "Spin–orbit coupling is left out, which can move the gradients at and beside In. In our tests it moved some heavy elements' by next to nothing, and Bi's in Bi₂Se₃ by over half.", "The remaining notes are on the crystal's structure and ground state.", "The gap of a halide in r²SCAN+rVV10 is typically 25 to 35% too narrow, by our tests."], "structure": {"cell": {"a": 8.798, "b": 11.881, "c": 9.653, "beta": 110.96}, "sites": [["Ca", "4a", 0, 0, 0], ["Cd", "4e", 0, 0.3255, 0.25], ["In", "4e", 0, 0.6616, 0.25], ["Cl", "4e", 0, 0.9063, 0.25], ["Cl", "8f", 0.1301, 0.2053, 0.1137], ["Cl", "8f", 0.1902, 0.4296, 0.464]], "relaxed_in": "r²SCAN+rVV10", "starting_structure": "a calculated one from the Alexandria database"}, "values": {"sites": {"Ca": {"Vzz_1e21_V_per_m2": -1.77, "asymmetry": 0.19, "isotope": "43Ca", "quadrupole_coupling_size_MHz": 1.75, "highest_NQR_line_MHz": 0.373}, "Cd": {"Vzz_1e21_V_per_m2": -5.2, "asymmetry": 0.2}, "In": {"Vzz_1e21_V_per_m2": 6.42, "asymmetry": 0.35, "isotope": "115In", "quadrupole_coupling_size_MHz": 120, "highest_NQR_line_MHz": 19.8}, "Cl1": {"Vzz_1e21_V_per_m2": -4.42, "asymmetry": 0.36, "Vzz_axis": "at 81° to its shortest bond (to Ca)", "isotope": "35Cl", "quadrupole_coupling_size_MHz": 8.73, "highest_NQR_line_MHz": 4.45}, "Cl2": {"Vzz_1e21_V_per_m2": 8.34, "asymmetry": 0.3, "Vzz_axis": "towards a neighbouring Cd", "isotope": "35Cl", "quadrupole_coupling_size_MHz": 16.5, "highest_NQR_line_MHz": 8.36}, "Cl3": {"Vzz_1e21_V_per_m2": 9.86, "asymmetry": 0.2, "Vzz_axis": "towards a neighbouring Cd", "isotope": "35Cl", "quadrupole_coupling_size_MHz": 19.5, "highest_NQR_line_MHz": 9.8}}}, "ground_state": {"method": "r²SCAN+rVV10", "program": "dft", "energy_above_hull_meV_per_atom": 68, "magnetic_order": "none"}, "notes_on_the_results": {"notes": ["By Löwdin's projections, Cl1's p orbital along the axis of Vzz holds 1.90 electrons, and the two across it 1.81 each on average; Cl2's p orbital along the axis of Vzz holds 1.80 electrons, and the two across it 1.89 each on average; Cl3's p orbital along the axis of Vzz holds 1.79 electrons, and the two across it 1.90 each on average. These counts move charge from anions to cations, so they compare only between sites with like neighbours, and to about 0.03 electron. In our tests an imbalance of under 0.2 electron followed the gradient poorly."]}, "run_times": {"this_property": ["r²SCAN+rVV10 single point with electric field gradients (16 atoms, 100 k-points): 21 s on 16 vCPUs (Intel Xeon).", "r²SCAN+rVV10 single point (16 atoms, 100 k-points): 28 s on 16 vCPUs (Intel Xeon).", "Together these used 13 vCPU-minutes."]}}